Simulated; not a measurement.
{"formula": "Y8NiGa2", "space_group": "C2/m", "property": "altermagnetism and spin splitting", "method": {"name": "r²SCAN", "program": "dft", "known_error": "Its classing of a given order agreed with a second analysis for all 137 antiferromagnets in our tests, so it is as sure as the calculated order and structure."}, "caution": "The crystal's structure or ground state is in some doubt; see the notes after the results.", "structure": {"cell": {"a": 18.564, "b": 4.913, "c": 6.59, "beta": 103.48}, "sites": [["Y", "4i", 0.089, 0, 0.4532], ["Y", "4i", 0.1531, 0, 0.9827], ["Y", "4i", 0.2896, 0, 0.6754], ["Y", "4i", 0.4756, 0, 0.2111], ["Ni", "2a", 0, 0, 0], ["Ga", "4i", 0.3148, 0, 0.2453]], "relaxed_in": "r²SCAN", "starting_structure": "a calculated one from the Alexandria database"}, "values": {"is_altermagnet": false, "largest_spin_moment_within_a_sphere_μB": 0.36}, "ground_state": {"method": "r²SCAN", "program": "dft", "energy_above_hull_meV_per_atom": 84, "magnetic_order": "antiferromagnetic"}, "notes_on_the_results": {"notes": ["In the calculated order, spins are parallel out to 4.91 Å, and opposed in all of the Ni–Ni pairs at 6.59 Å and in all at 8.22 Å. The real crystal's pattern can be another.", "It isn't an altermagnet, since a translation takes one spin's atoms to the other's, which makes the two spins' bands the same at every k-point. None of the orders that were searched is one.", "The remaining notes are on the crystal's structure and ground state.", "DFT often gives a metal weak moments that the real one lacks, so this one's may not be real."]}}